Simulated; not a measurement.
{"formula": "Zr6RhAl2", "space_group": "P-62m", "property": "Bader charges", "method": {"name": "r²SCAN, with Bader's analysis of the density", "program": "our DFT code", "known_error": "In our tests on over 100 crystals, our DFT code's and VASP's mean charges of an element differed by 0.01 e in the median, and by about 0.3 e at most, in perchlorates, where our DFT code's match a calculation with all the electrons."}, "notes": ["Sites are numbered by element in the order of the structure's list, and are given only where an element's atoms differ by 0.05 e or more.", "A Bader charge is not an oxidation state: in a salt it's usually smaller, and in an alloy it also counts how the atoms share the space.", "Our own script averages the atoms' charges, and gives any maximum of the density on a bond between two like atoms of a non-metal or metalloid to those atoms.", "Electrons between the atoms, as in an electride, count as an atom's unless the density has a maximum there."], "values": {"mean_charges_e": {"Zr": 0.87, "Rh": -2.27, "Al": -1.47}, "charges_of_unlike_sites_e": {"Zr1": 0.81, "Zr2": 0.93}, "mean_basin_volumes_Å3": {"Zr": 18.5, "Rh": 25.4, "Al": 24.9}}, "structure": {"cell": {"a": 8.009, "c": 3.355}, "sites": [["Zr", "3f", 0.4026, 0, 0], ["Zr", "3g", 0.7401, 0, 0.5], ["Rh", "1a", 0, 0, 0], ["Al", "2d", "1/3", "2/3", 0.5]], "relaxed_in": "r²SCAN", "starting_structure": "a calculated one from the Alexandria database"}, "ground_state": {"method": "r²SCAN", "program": "our DFT code", "energy_above_hull_meV_per_atom": 1, "magnetic_order": "none"}, "run_times": {"this_property": ["Our DFT code, r²SCAN single point with Bader charges (9 atoms, 540 k-points): 30 s on 4 vCPUs (AMD EPYC)."]}}